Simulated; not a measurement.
{"formula": "TaFe4Ru", "space_group": "F-43m", "property": "magnetocrystalline anisotropy and orbital moments", "method": {"name": "r²SCAN with spin–orbit coupling, by second variation with a local stand-in for r²SCAN's exchange–correlation kernel in the spins' response", "program": "dft", "known_error": "We haven't tested its orbital moments against measurements."}, "notes": ["Orbital moments are means over a site's atoms, within atomic spheres, in second variation, and positive where parallel to the atom's spin.", "The finest k-mesh has 512 points, with 55 empty bands and a smearing of 0.1 eV.", "The remaining notes are on the crystal's structure and ground state.", "r²SCAN puts the magnetic metals Cr, Fe and Co too low in energy beside many of their compounds, so one that has been made can seem unstable, most of all where that element is among its competing phases.", "The magnetic orders were compared without spin–orbit coupling, which is strong on Ru, and can change which is lowest.", "r²SCAN can give a metal moments that are too large, or that the real one lacks, and can choose the wrong order."], "values": {"anisotropy_constant_MJ_per_m3": null, "spin_magnetisation_T": 1.64, "orbital_moments_μB": {"spins along a": {"Ta": -0.028, "Fe": 0.057, "Ru": 0.065}}}, "structure": {"cell": {"a": 6.791}, "sites": [["Ta", "4a", 0, 0, 0], ["Fe", "16e", 0.6248, 0.6248, 0.6248], ["Ru", "4c", 0.25, 0.25, 0.25]], "relaxed_in": "r²SCAN", "starting_structure": "a calculated one from the Alexandria database"}, "ground_state": {"method": "r²SCAN", "program": "dft", "energy_above_hull_meV_per_atom": 80, "magnetic_order": "ferromagnetic"}, "notes_on_the_results": {"notes": ["Spin–orbit coupling is added to the collinear state by second variation. In r²SCAN the spin moments within atomic spheres are Ta −0.47, Fe 2.69, Ru 1.37 μB.", "The crystal and its order are cubic, so to second order in the coupling no direction is favoured. The fourth-order constant that is left isn't calculated. In a metal it is usually some hundredths of a MJ/m³, but can be much more where an atom has a large orbital moment."]}, "run_times": {"this_property": ["r²SCAN single point with force-theorem magnetic anisotropy (6 atoms, 8×8×8 k-mesh, spin-polarised): 50 s on 4 vCPUs (AMD EPYC)."]}}